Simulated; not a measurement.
{"formula": "Ta2MnCo9", "space_group": "P4/mmm", "property": "Bader charges", "method": {"name": "r²SCAN, with Bader's analysis of the density", "program": "our DFT code", "known_error": "In our tests on over 100 crystals, our DFT code's and VASP's mean charges of an element differed by 0.01 e in the median, and by about 0.3 e at most, in perchlorates, where our DFT code's match a calculation with all the electrons."}, "notes": ["Sites are numbered by element in the order of the structure's list, and are given only where an element's atoms differ by 0.05 e or more.", "A Bader charge is not an oxidation state: in a salt it's usually smaller, and in an alloy it also counts how the atoms share the space.", "Our own script averages the atoms' charges, and gives any maximum of the density on a bond between two like atoms of a non-metal or metalloid to those atoms.", "Electrons between the atoms, as in an electride, count as an atom's unless the density has a maximum there.", "The values leave out spin–orbit coupling.", "The remaining notes are on the crystal's structure and ground state.", "r²SCAN puts the magnetic metals Cr, Fe and Co too low in energy beside many of their compounds, so one that has been made can seem unstable, most of all where that element is among its competing phases.", "r²SCAN can give a metal moments that are too large, or that the real one lacks, and can choose the wrong order."], "structure": {"cell": {"a": 3.593, "c": 11.035}, "sites": [["Ta", "2g", 0, 0, 0.3372], ["Mn", "1a", 0, 0, 0], ["Co", "1c", 0.5, 0.5, 0], ["Co", "2e", 0, 0.5, 0.5], ["Co", "2h", 0.5, 0.5, 0.3351], ["Co", "4i", 0, 0.5, 0.1632]], "relaxed_in": "r²SCAN", "starting_structure": "a calculated one from the Alexandria database"}, "values": {"mean_charges_e": {"Ta": 1.24, "Mn": 0.51, "Co": -0.33}, "charges_of_unlike_sites_e": {"Co1": -0.18, "Co2": -0.44, "Co3": -0.46, "Co4": -0.25}, "mean_basin_volumes_Å3": {"Ta": 12.4, "Mn": 10.6, "Co": 11.9}}, "ground_state": {"method": "r²SCAN", "program": "our DFT code", "energy_above_hull_meV_per_atom": 110, "magnetic_order": "ferromagnetic"}, "run_times": {"this_property": ["Our DFT code, r²SCAN single point with Bader charges (12 atoms, 784 k-points, spin-polarised): 79 s on 16 vCPUs (Intel Xeon)."]}}